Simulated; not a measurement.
{"formula": "KPdHfF7", "space_group": "Pnna", "property": "band gap and magnetic moments under pressure", "method": {"name": "r²SCAN, from cells of slightly less and more volume with the shape and atoms relaxed, at 0 K", "program": "dft", "known_error": "In our tests of r²SCAN on nine mostly stiff crystals without moments, the gap's dE/d ln V was on average 1.0 eV from the measured one and its dE/dP 7 meV per GPa, though a soft crystal's error per GPa can be many times that, and those tests say nothing of a magnet's slopes."}, "notes": ["The slopes leave out spin–orbit coupling, which can change them.", "The remaining notes are on the crystal's structure and ground state.", "r²SCAN can choose the wrong magnetic order, or give one to a crystal that really has none."], "caution": "Some of these results are doubtful; see the notes after them.", "structure": {"cell": {"a": 11.438, "b": 7.937, "c": 6.317}, "sites": [["K", "4c", 0.25, 0, 0.2277], ["Pd", "4d", 0.598, 0.25, 0.25], ["Hf", "4d", 0.9064, 0.25, 0.25], ["F", "4d", 0.0806, 0.25, 0.25], ["F", "8e", 0.0472, 0.6731, 0.0523], ["F", "8e", 0.1063, 0.5121, 0.639], ["F", "8e", 0.2455, 0.7035, 0.9343]], "relaxed_in": "r²SCAN", "starting_structure": "a calculated one from the Materials Project"}, "values": {"gap_slope_with_pressure_meV_per_GPa": 1.8, "gap_slope_with_log_volume_eV": -0.08, "least_direct_gap_slope_with_log_volume_eV": -0.08, "log_moment_slope_with_log_volume": -0.01, "hydrostatic_bulk_modulus_GPa": 42.0}, "ground_state": {"method": "r²SCAN", "program": "dft", "energy_above_hull_meV_per_atom": 16, "band_gap_eV": 2.26, "band_gap_with_spin_orbit_eV": 2.21, "magnetic_order": "antiferromagnetic"}, "notes_on_the_results": {"notes": ["With 2% less and more volume (steps of 0.02 in ln V), and the shape and atoms relaxed, in the same magnetic order, the pressure changes by +0.90 and −0.78 GPa, which is a bulk modulus of 42.0 GPa. Each 1% of volume changes a by 0.13%, b by 0.39% and c by 0.49%.", "The r²SCAN gap changes by +2 meV when squeezed and by −1 meV when stretched, so dE/d ln V is −0.08 eV and dE/dP is 1.8 meV per GPa.", "The least direct gap changes by +3 meV when squeezed and by −1 meV when stretched, so its dE/d ln V is −0.08 eV and its dE/dP is 1.8 meV per GPa. The two sides differ, so that slope is rough.", "The integral of the spin density's size, which is 0.21 μB per atom, changes by +0.01% when squeezed and by −0.02% when stretched, so d ln m/d ln V is −0.01.", "A slope of under 1 eV in the volume is within the method's error, so even its sign is unsure.", "The remaining notes are on the crystal's structure and ground state.", "Without a U, the gap in r²SCAN of a compound with moments on an open d shell can be several times too narrow."]}, "run_times": {"this_property": ["r²SCAN relaxation in a fixed cell, 7 runs (80 atoms, 36 k-points, spin-polarised): from 2.0 min (2 steps) to 6.1 min (6 steps) on 16 vCPUs (AMD EPYC), summing to 28 min.", "r²SCAN single point with band energies, 3 runs (80 atoms, 36 k-points, bands at 41 k-points, spin-polarised): 2.7 to 3.1 min each on 16 vCPUs (AMD EPYC), summing to 8.9 min.", "Together these used 9.9 vCPU-hours."]}}